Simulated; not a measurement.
{"formula": "ZrCuAu2Zn2", "space_group": "P-3m1", "property": "plasma frequency and Fermi velocity", "method": {"name": "r²SCAN", "program": "The DFT code and BoltzTraP2 26.3.1", "known_error": "In our tests on 28 metals, its plasma frequencies missed the measured ones by 13% in the median and were mostly too high, most of all in the magnets Fe and FeSn, at 1.7 and 2.6 times the measured."}, "notes": ["BoltzTraP2 interpolated the bands from 1676 irreducible k-points. The sums over the Fermi surface are at 300 K, without spin–orbit coupling. The plasma frequency is Drude's, unscreened. All electrons are taken to have one mean free path λ, which isn't calculated. Correlations that make electrons heavier are left out."], "values": {"plasma_frequency_eV": 4.64, "rms_fermi_velocity_1e5_m_per_s": 4.65, "resistivity_times_mean_free_path_1e-16_ohm_m2": 12.1, "lowest_plasma_frequency_eV": 4.18, "highest_plasma_frequency_eV": 4.85, "resistivity_times_mean_free_path_along_best_axis_1e-16_ohm_m2": 11.1, "resistivity_times_mean_free_path_along_worst_axis_1e-16_ohm_m2": 14.5}, "structure": {"cell": {"a": 4.378, "c": 5.93}, "sites": [["Zr", "1a", 0, 0, 0], ["Cu", "1b", 0, 0, 0.5], ["Au", "2d", "1/3", "2/3", 0.2425], ["Zn", "2d", "1/3", "2/3", 0.6903]], "relaxed_in": "r²SCAN", "starting_structure": "a calculated one from the Alexandria database"}, "ground_state": {"method": "r²SCAN", "program": "dft", "energy_above_hull_meV_per_atom": 59, "magnetic_order": "none"}, "notes_on_the_results": {"notes": ["The plasma frequency is 4.85 eV in the ab plane and 4.18 along c, with a root mean square of 4.64. On their own k-mesh, these sums have 0.63 states per eV and atom at the Fermi level.", "The resistivity times λ is 11.1 × 10⁻¹⁶ Ω m² in the ab plane and 14.5 along c, with a harmonic mean of 12.1."]}, "run_times": {"this_property": ["r²SCAN single point with band energies, 5 runs (6 atoms, 486 k-points): from 13 s (bands at 98 k-points) to 26 s (bands at 320 k-points) on 4 vCPUs (AMD EPYC), summing to 94 s.", "r²SCAN single point with band energies, 2 runs (6 atoms, 486 k-points): 7 s (bands at 606 k-points) and 17 s (bands at 1,676 k-points) on 16 vCPUs (AMD EPYC).", "BoltzTraP2, band interpolation and Boltzmann transport, 4 runs (6 atoms, 6 bands): from 8 s (98 irreducible k-points) to 26 s (1,676 irreducible k-points) on 4 vCPUs (AMD EPYC), summing to 59 s.", "Together these used 17 vCPU-minutes."]}}